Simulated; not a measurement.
{"formula": "AgHg2InSe4", "space_group": "I-42m", "property": "band gap", "method": {"name": "HSE06, without phonons or spin–orbit coupling, but for the values that name the coupling", "program": "dft", "known_error": "In our tests on 80 compounds of Cu or Ag, HSE06 missed the measured gap by 0.35 eV on average, and was usually too narrow."}, "notes": ["The change that spin–orbit coupling makes to the gap is from HSE06 made self-consistent with it.", "The remaining notes are on the crystal's structure and ground state.", "r²SCAN+rVV10 puts Cu's and Ag's filled d levels too high, so such a compound's gap is typically 0.6 to 1.1 eV too narrow, and can close."], "caution": "Some of these results are doubtful; see the notes after them.", "values": {"band_gap_eV": 0.36, "gap_type": "direct", "valence_top_at": "Γ", "conduction_bottom_at": "Γ", "least_direct_gap_eV": 0.36, "band_gap_with_spin_orbit_eV": 0.27, "least_direct_gap_with_spin_orbit_eV": 0.27}, "structure": {"cell": {"a": 6.132, "c": 12.042}, "sites": [["Ag", "2a", 0, 0, 0], ["Hg", "4d", 0, 0.5, 0.25], ["In", "2b", 0, 0, 0.5], ["Se", "8i", 0.2482, 0.2482, 0.3787]], "relaxed_in": "r²SCAN+rVV10", "starting_structure": "a calculated one from the Alexandria database"}, "ground_state": {"method": "r²SCAN+rVV10", "program": "dft", "energy_above_hull_meV_per_atom": 13, "band_gap_eV": 0.0, "band_gap_with_spin_orbit_eV": 0.0, "magnetic_order": "none"}, "notes_on_the_results": {"notes": ["In so narrow a gap the coupling may have inverted the bands, which this calculation doesn't check."]}, "run_times": {"this_property": ["HSE06 single point with band energies, 4 runs (8 atoms, 75 k-points): from 41 s (bands at 2 k-points) to 74 s (bands at 3 k-points) on 16 vCPUs, summing to 3.6 min.", "HSE06 single point (8 atoms, 75 k-points): 37 s on 16 vCPUs (AMD EPYC).", "HSE06+SOC single point with band energies, 3 runs (8 atoms, 75 k-points): from 4.2 min (bands at 1 k-point) to 4.2 min (bands at 3 k-points) on 32 vCPUs (AMD EPYC), summing to 13 min.", "Together these used 7.8 vCPU-hours."]}}